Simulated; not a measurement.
{"formula": "Bi2TeO6", "space_group": "Cmce", "property": "vacancy", "of": {"defect": "O vacancy", "charge": 0}, "method": {"name": "r²SCAN supercell, relaxed in a fixed cell", "program": "dft", "known_error": "In 25 pure metals the vacancy's energy was 0.3 eV from the measured one on average and up to 1.1 eV off, and O's in twelve oxides 0.8 eV and up to 1.9; no alloy or metallic compound was checked, and of magnetic compounds only two oxides, whose O vacancies were 0.3 and 0.9 eV too high."}, "notes": ["Only the neutral defect was calculated, though in a crystal with a gap a charged one may cost less.", "An element's sites are numbered in the order in which the structure lists them.", "The values leave out spin–orbit coupling.", "The remaining notes are on the crystal's structure and ground state.", "A real form can lie above another if it is made at high pressure or temperature. DFT can also misrank two forms, as r²SCAN puts rutile above anatase, and hcp Co above bcc."], "values": {"formation_energy_with_its_atom_put_in_its_element_eV": null, "element_as": null, "change_of_net_moment_muB": null}, "structure": {"cell": {"a": 5.387, "b": 16.665, "c": 5.386}, "sites": [["Bi", "8f", 0, 0.1729, 0.4869], ["Te", "4a", 0, 0, 0], ["O", "8e", 0.25, 0.2483, 0.25], ["O", "8e", 0.25, 0.4721, 0.25], ["O", "8f", 0, 0.1094, 0.0778]], "relaxed_in": "r²SCAN", "starting_structure": "a calculated one from the Materials Project"}, "ground_state": {"method": "r²SCAN", "program": "dft", "energy_above_hull_meV_per_atom": 8, "magnetic_order": "none"}, "notes_on_the_results": {"notes": ["Its energy isn't settled. The crystal itself has a lower form, into which the defect lets it relax. With the atom put back, the supercell of 72 atoms relaxes to 6 meV per atom under the crystal, or 0.45 eV in all. There O has moved furthest, by 0.46 Å, and to within 0.1 Å the space group is Pc. In a supercell of 72 atoms that repeats every 10.3 Å, the calculation gave 1.57 eV for the vacancy on O3, against O₂ molecules. The vacancy is set against the supercell relaxed without it, which lies 0.45 eV under the undistorted crystal. A lone vacancy's energy in this crystal may be very different, so nothing here counts as a value. A learned potential (PET-OMat) finds the crystal itself ready to distort, as DFT does, so DFT started from the undistorted crystal. Other minima weren't looked for, and one may be lower.", "The remaining notes are on the crystal's structure and ground state.", "The crystal lies 8 meV per atom above another structure of this formula, one from our own calculations in space group P2_1/c.", "Without spin–orbit coupling, a wide gap in r²SCAN of an oxide of Bi is typically within about 10% of the measured edge of absorption."]}, "run_times": {"this_property": ["The learned potential PET-OMat, relaxations of a supercell with a vacancy (71 atoms, 3 defect positions): 78 s on 16 vCPUs (AMD EPYC).", "r²SCAN relaxation in a fixed cell, 4 runs (9 k-points): from 40 s (72 atoms, 6 steps) to 68 s (71 atoms, 12 steps) on 16 vCPUs (AMD EPYC), summing to 3.3 min.", "r²SCAN single point, 8 runs: from 29 s (71 atoms, 9 k-points, spin-polarised) to 82 s (72 atoms, 3×3×3 k-mesh) on 16 vCPUs (AMD EPYC), summing to 6.0 min.", "r²SCAN single point, 2 runs (18 atoms): 10 s (36 k-points) and 19 s (108 k-points) on 4 vCPUs (AMD EPYC).", "Together these used 2.9 vCPU-hours.", "Its runs, timed or not, include those on the perfect crystal, but not any shared ones behind its element's energy."]}}